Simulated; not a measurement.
{"formula": "Sc2IrPdGa4", "space_group": "Amm2", "property": "Mössbauer parameters", "of": {"nucleus": "193Ir"}, "method": {"name": "r²SCAN", "program": "dft", "known_error": "These runs use's own PAW data, which differ from the ground state's."}, "notes": ["Spin–orbit coupling is left out, which can move the gradients at and beside Ir. In our tests it moved some heavy elements' by next to nothing, and Bi's in Bi₂Se₃ by over half.", "The line was fitted to shifts from −2.26 to +0.26 mm/s, so one outside that range may be further off."], "structure": {"cell": {"a": 6.507, "b": 4.216, "c": 9.749}, "sites": [["Sc", "2a", 0, 0, 0], ["Sc", "2b", 0.5, 0, 0.167], ["Ir", "2a", 0, 0, 0.2872], ["Pd", "2b", 0.5, 0, 0.8803], ["Ga", "4c", 0.1999, 0, 0.7129], ["Ga", "4c", 0.3004, 0, 0.4534]], "relaxed_in": "r²SCAN", "starting_structure": "a calculated one from the Open Quantum Materials Database"}, "values": {"sites": {"Ir": {"isomer_shift_mm_per_s": 0.34, "quadrupole_splitting_mm_per_s": 1.84, "Vzz_1e21_V_per_m2": 11.9, "asymmetry": 0.13, "Vzz_axis": "along a"}}}, "ground_state": {"method": "r²SCAN", "program": "dft", "energy_above_hull_meV_per_atom": 11, "magnetic_order": "none"}, "notes_on_the_results": {"notes": ["The parameters are for atoms at rest. Velocities are for the γ ray of 73 keV. The splitting has the sign of eQVzz, for the ground level's tabulated quadrupole moment Q of +751 mb (Stone, IAEA, INDC(NDS)-0833, 2021).", "By Löwdin's projections in the DFT code, Ir's d orbitals hold 8.12 electrons, and dxy + dx²−y² − (dxz + dyz)/2 − dz² is +0.06, with z along the axis of Vzz. These counts move charge from anions to cations, so they compare only between sites with like neighbours, and to about 0.03 electron. A positive imbalance makes Vzz more positive, but uneven p orbitals, which aren't counted, often outweigh it.", "The isomer shift is against Ir metal, from the density at the nucleus by a straight line that is fitted to the measured shifts of 7 sites. So few sites make the known error itself unsure, and five of them are complex ions, which we calculated in salts of our own choice."]}, "run_times": {"this_property": ["r²SCAN single point with electric field gradients (8 atoms, 3,240 k-points): 5.6 min on 4 vCPUs (Intel Xeon).", "r²SCAN single point with electric field gradients on a coarser k-mesh as a check (8 atoms, 1,350 k-points): 2.4 min on 4 vCPUs (Intel Xeon).", "r²SCAN single point (8 atoms, 750 k-points): 68 s on 4 vCPUs (AMD EPYC).", "Together these used 37 vCPU-minutes."]}}